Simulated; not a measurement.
{"formula": "GeO2", "space_group": "Pbcn", "property": "elastic stiffness", "method": {"name": "r²SCAN, from the stresses under strains of about 1% with the atoms relaxed, at 0 K", "program": "dft", "known_error": "In our tests of r²SCAN on semiconductors and insulators without moments, the bulk modulus was typically 6% from the measured one (167 crystals), and the shear modulus 4%, mostly too high (57)."}, "notes": ["The constants are the independent ones, in Voigt's notation, with x along a and y in the plane of a and b.", "The first three moduli are a polycrystal's, as Hill's means of Reuss's and Voigt's bounds, and they give the sound speeds and the Debye temperature. The hydrostatic bulk modulus is a single crystal's, in the limit of zero pressure. The minimum conductivity is Cahill's estimate of what vibrations alone would carry in the same solid fully disordered, at high temperature, and isn't the crystal's.", "An elastically stable crystal can still have unstable vibrations.", "The remaining notes are on the crystal's structure and ground state.", "The gap in r²SCAN is typically 20 to 30% too narrow, by our tests."], "values": {"bulk_modulus_GPa": 263, "shear_modulus_GPa": 148, "young_modulus_GPa": 375, "poisson_ratio": 0.26, "elastically_stable": true, "elastic_constants_GPa": {"C11": 405, "C12": 173, "C13": 176, "C22": 441, "C23": 166, "C33": 494, "C44": 139, "C55": 156, "C66": 178}, "density_g_per_cm3": 6.35, "hydrostatic_bulk_modulus_GPa": 262, "bulk_modulus_bounds_GPa": [262, 263], "shear_modulus_bounds_GPa": [147, 150], "universal_anisotropy_index": 0.09, "bulk_over_shear_modulus": 1.77, "young_moduli_along_x_y_z_GPa": [308, 348, 395], "linear_compressibilities_along_x_y_z_per_TPa": [1.45, 1.3, 1.07], "longitudinal_sound_speed_km_per_s": 8.52, "transverse_sound_speed_km_per_s": 4.84, "mean_sound_speed_km_per_s": 5.38, "debye_temperature_K": 766, "minimum_lattice_thermal_conductivity_W_per_m_K": 2.3}, "measured": ["Measured on GeO2 (rutile, P42/mnm): Debye temperature 773.3 K (293 K, from elastic constants, Hill average of single-crystal elastic constants, ultrasonic pulse).", "Measured on GeO2 (tetragonal, P42/mnm): Debye temperature 870 K.", "Measured on GeO2 (amorphous): Poisson's ratio 0.192.", "Measured on GeO2 (amorphous): Poisson's ratio 0.209 (298 K).", "Measured on GeO2 (amorphous, vitreous): Poisson's ratio 0.19 (77 K).", "Measured on GeO2 (amorphous, glass): Young's modulus 43.3 GPa.", "Measured on GeO2 (amorphous): Young's modulus 43 GPa.", "Measured: bulk modulus 256 GPa (powder, diamond-anvil X-ray diffraction).", "Measured on GeO2 (amorphous): density 3600 kg/m³.", "Measured on GeO2 (tetragonal, P42/mnm): density 6.24 g/cm³.", "Measured on GeO2 (phase not stated): density 4.228 g/cm³ (298 K).", "Measured on GeO2 (rutile, P42/mnm): longitudinal speed of sound 8.56 km/s (298 K).", "Measured on GeO2 (amorphous): longitudinal speed of sound 3510 m/s.", "Measured on GeO2 (rutile structure, P42/mnm): shear modulus 150.8 GPa (298 K, isotropic average).", "Measured on GeO2 (tetragonal, P42/mnm): shear modulus 150 GPa (isotropic average).", "Measured on GeO2 (amorphous, vitreous): shear modulus 18.1 GPa (298 K).", "Measured on GeO2 (rutile, P42/mnm): transverse speed of sound 4.85 km/s (polycrystal).", "Measured on GeO2 (amorphous): transverse speed of sound 2.21 km/s (290 K)."], "structure": {"cell": {"a": 4.311, "b": 5.326, "c": 4.771}, "sites": [["Ge", "4c", 0, 0.1578, 0.25], ["O", "8d", 0.2319, 0.1133, 0.5793]], "relaxed_in": "r²SCAN", "starting_structure": "a calculated one from the Materials Project"}, "ground_state": {"method": "r²SCAN", "program": "dft", "energy_above_hull_meV_per_atom": 36, "magnetic_order": "none"}, "notes_on_the_results": {"notes": ["The remaining notes are on the crystal's structure and ground state.", "The crystal lies 36 meV per atom above another structure of this formula, one from the Materials Project in space group P4_2/mnm."]}, "run_times": {"this_property": ["r²SCAN relaxation in a fixed cell for the elastic constants, 6 runs (12 atoms, 160 k-points): from 8 s to 41 s (both of those: 5 steps) on 16 vCPUs (AMD EPYC), summing to 92 s."]}}